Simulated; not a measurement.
{"material": "Pm-3m RuAl(110) on R-3m Bi₄Se₃(0001)", "family": "joints between two conductors", "design": {"substrate": "Bi4Se3", "film": "RuAl", "fit": 1}, "method": "One abrupt interface between two stoichiometric slabs in vacuum, at 0 K, with the film strained to the substrate. Indices are on the axes of each space group's standard setting. Each crystal was relaxed beforehand in r²SCAN+rVV10 in VASP. The learned potential PET-MAD ranked its faces and endings, and with D3 chose the arrangement, and but for magnetic metals and some other magnets set the film's thinning and inner displacements and each slab's far face, which DFT holds as they are. r²SCAN+rVV10 in our DFT code (PAW, 480 eV, dipole correction) relaxed up to 6 Å on each side of the interface, and the same atoms of each slab alone, for up to three pairs of endings. The values are those of the pair with the highest work of separation less the cost of its two cuts, which is the potential's less what the bare slabs gain in DFT.", "check_against_measurements": {"summary": "The works were compared with published values for 30 pairs. The 6 pairs of solid elements, whose values rest on estimated surface energies, were 0.27 J/m² off (root mean square), but the 24 of a metal on a carbide, nitride or boride, mostly measured as liquid drops and then raised by 28% (the median by which the solid metals' calculated surface energies exceed their liquids' measured surface tensions), were 1.3 J/m² too high on average, and their differences hardly beat predicting none (1.15 against 1.26 J/m²). The work functions of 41 faces, nearly all of elements, were 0.31 eV off, and 0.11 eV too low on average. Works between other compounds, and the distance, are unchecked. About a fifth of the library was added after this comparison: most of its magnets, ordered alloys and semimetals, every crystal of over 24 atoms, and those with Pr, Nd or a noble gas.", "properties": {"work of separation": {"bar": "missed, with an error in a change of 1.18 J/m², against a bar of 0.45 and 1.44 for predicting no change", "least_change_taken_as_resolved": "1.45 J/m²"}, "contact potential": {"bar": "missed, with an error in a change of 0.41 eV, against a bar of 0.30 and 0.82 for predicting no change", "least_change_taken_as_resolved": "0.45 eV"}}}, "warnings": ["Nothing tests how far the two crystals would react in time, or whether this interface could be grown. Other faces, endings or oxygen contents can give very different values."], "caution": "Some of these results are doubtful; see the notes after them.", "substrate": {"formula": "Bi4Se3", "space_group": "R-3m", "lattice_lengths_A": [4.275, 4.275, 40.73], "face": "(0001)", "cells_in_the_ending": 1, "outer_planes_before_relaxing": "Se, Bi at 1.5 Å", "on_the_relaxed_bare_face": "each element's outermost atom lies at a depth of 0.0 Å for Se and 1.5 Å for Bi", "bare_work_function_eV": 4.99}, "film": {"formula": "RuAl", "space_group": "Pm-3m", "lattice_lengths_A": [2.979, 2.979, 2.979], "face": "(110)", "cells_in_the_ending": 1, "outer_planes_before_relaxing": "RuAl, RuAl at 2.1 Å", "on_the_relaxed_bare_face": "each element's outermost atom lies at a depth of 0.0 Å for Ru and 0.0 Å for Al", "note": "The lattice lengths are the unstrained crystal's, and the bare levels the strained film's.", "bare_work_function_eV": 4.82}, "fit": "5 cells of RuAl(110) on 4 of Bi₄Se₃(0001), with [1-10] along [1-210], in 63.3 Å² and 88 atoms; the film is strained by +1.5% and −0.6% in the plane and +0.0% along its normal", "values": {"work_of_separation_J_per_m2": 1.72, "shortest_distance_across_A": 2.46, "contact_potential_eV": -0.17}, "standard_errors": {}, "definitions": {"work_of_separation_J_per_m2": "The energy to part the interface into two relaxed slabs, with the film still strained.", "shortest_distance_across_A": "The shortest distance between an atom of the substrate and one of the film.", "contact_potential_eV": "The film's work function less the substrate's, on the bare faces that join."}, "search": ["the learned potential PET-MAD, with D3's dispersion, relaxed 32 placings of 2 pairs of endings, and has a work of separation of 1.82 J/m² for this one", "Bi₄Se₃ ends, before relaxing and in one cell of its face, in Se, Bi at 1.5 Å", "RuAl ends, before relaxing and in one cell of its face, in RuAl, RuAl at 2.1 Å"], "other_endings": ["in the same DFT with Bi₄Se₃ ending in Bi, Bi at 1.7 Å, which ranks 0.17 J/m² behind: contact potential +0.39 eV and work of separation 1.55 J/m², with a bare work function of 4.43 eV for Bi₄Se₃ and Ru–Bi nearest across (its joined cell's furthest atom, of Bi, moved 1.93 Å; less sure, for a rearranged joined cell)"], "bonding": "shortest distance across 2.46 Å (Ru–Se, the film's atom first); contacts within 1.17 times their covalent radii and 0.7 Å of both atoms' shortest: Ru–Se 11.1 per nm² at 2.46–2.85 Å, Al–Se 6.3 per nm² at 2.47–2.72 Å, Ru–Bi 4.7 per nm² at 2.67–2.83 Å, Al–Bi 1.6 per nm² at 2.99 Å", "structure": {"cell_A": [[4.275, 0.0, 0.0], [0.0, 14.808, 0.0], [0.0, 0.0, 38.4]], "symbols": "Bi Bi Se Bi Se Bi Se Bi Bi Se Bi Se Bi Se Bi Bi Se Bi Se Bi Se Bi Bi Se Bi Se Bi Se Ru Al Ru Al Ru Al Ru Al Ru Al Ru Al Ru Al Ru Al Ru Al Ru Al Ru Al Ru Al Ru Al Ru Al Ru Al Ru Al Ru Al Ru Al Ru Al Ru Al Ru Al Ru Al Ru Al Ru Al Ru Al Ru Al Ru Al Ru Al Ru Al Ru Al", "substrate_atoms": 28, "positions_from_the_learned_potential_A": [[2.14, 1.23, 7.27], [2.14, 3.7, 9.02], [0.0, 2.47, 11.61], [2.14, 1.23, 13.12], [4.18, 0.03, 14.91], [3.72, 2.43, 18.21], [1.77, 0.45, 18.76], [0.0, 4.94, 7.27], [0.0, 7.4, 9.02], [2.14, 6.17, 11.61], [0.0, 4.94, 13.12], [2.13, 3.76, 14.98], [2.43, 5.99, 16.54], [0.41, 5.24, 18.6], [2.14, 8.64, 7.27], [2.14, 11.11, 9.02], [0.0, 9.87, 11.61], [2.14, 8.64, 13.12], [0.13, 7.35, 15.0], [1.11, 10.03, 18.22], [3.33, 8.12, 18.69], [0.0, 12.34, 7.27], [0.0, 0.0, 9.02], [2.14, 13.58, 11.61], [0.0, 12.34, 13.12], [2.13, 11.13, 14.85], [1.9, 13.41, 16.44], [3.99, 12.45, 18.17], [1.92, 0.72, 31.13], [4.06, 2.2, 31.11], [4.06, 0.72, 29.04], [1.92, 2.2, 29.06], [1.93, 0.72, 26.97], [4.06, 2.2, 26.95], [4.06, 0.73, 24.84], [1.93, 2.19, 24.86], [1.93, 0.73, 22.72], [4.06, 2.19, 22.7], [4.07, 0.73, 20.46], [1.9, 2.28, 20.77], [1.92, 3.68, 31.13], [4.06, 5.16, 31.11], [4.06, 3.68, 29.04], [1.92, 5.16, 29.06], [1.93, 3.68, 26.97], [4.06, 5.16, 26.95], [4.07, 3.67, 24.85], [1.93, 5.16, 24.88], [1.93, 3.69, 22.78], [4.07, 5.17, 22.77], [4.03, 3.75, 20.51], [1.96, 5.19, 20.78], [1.92, 6.64, 31.13], [4.06, 8.13, 31.11], [4.06, 6.64, 29.04], [1.92, 8.12, 29.06], [1.93, 6.64, 26.97], [4.06, 8.12, 26.95], [4.06, 6.64, 24.87], [1.92, 8.12, 24.89], [1.92, 6.64, 22.79], [4.06, 8.12, 22.77], [4.06, 6.65, 20.51], [1.89, 8.13, 20.83], [1.92, 9.61, 31.13], [4.06, 11.09, 31.11], [4.06, 9.61, 29.04], [1.92, 11.09, 29.06], [1.93, 9.61, 26.97], [4.06, 11.09, 26.95], [4.06, 9.6, 24.88], [1.93, 11.08, 24.9], [1.93, 9.6, 22.82], [4.07, 11.08, 22.78], [4.11, 9.58, 20.61], [1.96, 11.09, 20.83], [1.92, 12.57, 31.13], [4.06, 14.05, 31.11], [4.06, 12.57, 29.04], [1.92, 14.05, 29.06], [1.93, 12.57, 26.97], [4.06, 14.05, 26.95], [4.07, 12.58, 24.87], [1.93, 14.07, 24.87], [1.93, 12.56, 22.84], [4.07, 14.05, 22.74], [4.08, 12.55, 20.62], [1.95, 13.93, 20.82]], "relaxed_positions_A": [[2.14, 1.23, 7.27], [2.14, 3.7, 9.02], [0.0, 2.47, 11.61], [2.14, 1.23, 13.12], [4.18, 0.05, 14.93], [3.79, 2.39, 18.24], [1.8, 0.45, 18.79], [0.0, 4.94, 7.27], [0.0, 7.4, 9.02], [2.14, 6.17, 11.61], [0.0, 4.94, 13.12], [2.16, 3.76, 15.05], [2.34, 6.02, 16.51], [0.35, 5.23, 18.59], [2.14, 8.64, 7.27], [2.14, 11.11, 9.02], [0.0, 9.87, 11.61], [2.14, 8.64, 13.12], [0.13, 7.37, 15.0], [1.09, 10.01, 18.18], [3.33, 8.12, 18.71], [0.0, 12.34, 7.27], [0.0, 0.0, 9.02], [2.14, 13.58, 11.61], [0.0, 12.34, 13.12], [2.14, 11.11, 14.88], [1.93, 13.42, 16.44], [4.02, 12.43, 18.17], [1.93, 0.71, 31.16], [4.06, 2.19, 31.14], [4.06, 0.71, 29.07], [1.93, 2.19, 29.1], [1.93, 0.71, 27.0], [4.06, 2.19, 26.99], [4.06, 0.72, 24.86], [1.93, 2.18, 24.88], [1.93, 0.71, 22.73], [4.07, 2.18, 22.71], [4.06, 0.71, 20.5], [1.91, 2.28, 20.79], [1.93, 3.67, 31.16], [4.06, 5.15, 31.14], [4.06, 3.67, 29.07], [1.93, 5.15, 29.1], [1.93, 3.67, 27.0], [4.06, 5.15, 26.99], [4.07, 3.66, 24.88], [1.93, 5.14, 24.9], [1.94, 3.69, 22.8], [4.07, 5.16, 22.79], [4.03, 3.74, 20.53], [1.95, 5.18, 20.78], [1.93, 6.63, 31.16], [4.06, 8.11, 31.14], [4.06, 6.63, 29.07], [1.93, 8.11, 29.1], [1.93, 6.63, 27.0], [4.06, 8.11, 26.99], [4.06, 6.63, 24.89], [1.92, 8.1, 24.91], [1.93, 6.63, 22.81], [4.06, 8.11, 22.79], [4.06, 6.62, 20.53], [1.89, 8.11, 20.84], [1.93, 9.59, 31.16], [4.06, 11.07, 31.14], [4.06, 9.59, 29.07], [1.93, 11.07, 29.1], [1.93, 9.59, 27.0], [4.06, 11.07, 26.99], [4.06, 9.59, 24.9], [1.92, 11.06, 24.92], [1.92, 9.59, 22.83], [4.06, 11.06, 22.79], [4.11, 9.57, 20.62], [1.96, 11.08, 20.84], [1.93, 12.56, 31.16], [4.06, 14.04, 31.14], [4.06, 12.55, 29.07], [1.93, 14.03, 29.1], [1.93, 12.55, 27.0], [4.06, 14.03, 26.99], [4.06, 12.56, 24.9], [1.93, 14.06, 24.89], [1.92, 12.54, 22.87], [4.06, 14.04, 22.76], [4.07, 12.53, 20.68], [1.94, 13.9, 20.84]], "largest_force_eV_per_A": 0.015}, "notes_on_the_results": {"warnings": ["Bi₄Se₃ has few states at its Fermi level, which its faces, strain or doping can therefore move, and it's calculated without spin–orbit coupling.", "The joined cell has rearranged, moving an atom of Bi in Bi₄Se₃ by 1.7 Å, and another search could end elsewhere.", "The crystals have begun to react or mix, and the values include that. These atoms have lost at least half of their shortest bonds to their own crystal, and are bonded to the other: 1 Bi of Bi₄Se₃ (from Se to Ru)."]}, "run_times": ["structure search with the learned potential PET-MAD and D3 (88 atoms): 181 s on 16 vCPUs (AMD EPYC).", "r²SCAN+rVV10 relaxation of a slab in our DFT code, 5 runs (28 to 88 atoms): 36 to 316 s each on 16 vCPUs (Intel Xeon).", "r²SCAN+rVV10 single point of a slab in our DFT code, 2 runs (88 atoms): 179 to 341 s each on 60 vCPUs (AMD EPYC, Intel Xeon).", "r²SCAN+rVV10 single point of a slab in our DFT code, 3 runs (28 to 60 atoms): 123 to 291 s each on 16 vCPUs (Intel Xeon)."]}